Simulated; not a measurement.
{"defect": "Sn in place of Ga", "place": "6.3 Å into the amorphous InGa₃Zn₂O₈ from interface 1, amorphous InGa₃Zn₂O₈ under amorphous Al₂O₃", "stack": "amorphous Al₂O₃ on amorphous InGa₃Zn₂O₈", "series": ["Sn on the Ga site of amorphous InGa₃Zn₂O₈ in a stack of amorphous Al₂O₃ on amorphous InGa₃Zn₂O₈, by its depth at interface 1, amorphous InGa₃Zn₂O₈ under amorphous Al₂O₃"], "model": "The clean cell has 270 atoms and is 11.0 × 11.0 Å in the plane. It repeats 14 Å of amorphous InGa₃Zn₂O₈ and 11 Å of amorphous Al₂O₃, with no vacuum. The periodic stack has 14 Å of amorphous InGa₃Zn₂O₈ and 11 Å of amorphous Al₂O₃, with two abrupt interfaces and no hydrogen. Both glasses were melted and quenched together, with walls to keep their cations from mixing, on the learned potential NEP89, and then annealed on the learned potential PET-MAD, while a restraint kept the layers from polarising along the normal. This one was chosen from 8 that r²SCAN relaxed, by their energies, gaps, built-in fields and odd coordinations. It was quenched as InGaZnO₄, and Ga then replaced half of the In, evenly in depth and on the sites with fewer neighbours. r²SCAN aged it by keeping whichever of 1022 local disturbances lowered it, and relaxed its atoms and its period at a fixed area. The glass rearranged on that replacement, with atoms moving by up to 2.2 Å, so a site may have other neighbours than in the InGaZnO₄ stack. It is one model of many possible local structures.", "method": "Plane-wave PAW DFT in our DFT code, with waves that fade out about a cutoff of 510 eV and end at 561, the one k-point (¼, ¼, ¼) and 0.01 eV of Gaussian smearing. The meta-GGA r²SCAN and the screened hybrid HSE06 each relaxed all the atoms, at a fixed lattice. The learned potential PET-MAD, which knows no charge, relaxed 46 starts near this site and proposed 10 forms. Rough neutral single points, and then the relaxed states' orbitals, suggested which charges could be stable with the Fermi level between about 0.0 and 3.1 eV on HSE06's scale below. No charge past ±4 was tried, nor past ±2 in a cell that differs from the clean one only by an O atom or an added H. r²SCAN relaxed the likeliest forms, and some that were built by rule, with the charge +1 or 0. In each charge that it held, it also relaxed any new form among the lowest two that another learned potential found from those forms and 32 or more distortions. That search had two rounds, whose starts and forms are counted together, repeats included. The second had more and other distortions, and handed up to twice as many forms to r²SCAN. HSE06 relaxed the lowest of them and further starts, with the charge +1 or 0. Each charge's lowest state was then solved again, in every functional, with a free spin and a search for lower electronic states. A charge counts only if it stays at the defect. Its periodic images are removed by this study's own solution of Komsa and Pasquarello's model, with a Gaussian charge and a fitted dipole between layers of calculated permittivity, lined up at the far atoms. As a check, HSE06 relaxed each state again in a cell of twice the area, without that search. A layer's band edges are calculated apart, in the same functional on a k-mesh, and lined up by the potential at its inner atoms. They are the bulk material's, and lack a thin layer's confinement, though a monolayer's are those of the lone sheet. A crystal's have r²SCAN's shift from spin–orbit coupling, which nothing else has, and a glass's lie in the tails of its bands. No energy has vibrations or temperature.", "known_errors": "Against 10 measured levels of dangling bonds at Si and SiC under SiO₂, HSE06 was 0.58 eV off on average (28% of the gap). That failed our check, as it did no better between like cases than predicting no change. On Si its +1/0 levels were on average 0.31 eV too low (28%), and its 0/−1 levels 0.13 eV too high (12%). On SiC those of a C adatom over a second-layer C, which may not be the measured centre, were 2.01 eV too high (62%). Against 46 measured levels of main-group defects in bulk crystals, placed in the middle of such stacks' channels, HSE06 gave a value for 43, and was 0.13 eV off on average (7% of the gap). That missed our marks, but beat predicting no change between like cases. Against 24 measured levels of transition metals placed likewise, HSE06 was 0.18 eV off on average (13% of the gap). That passed our check. Against 9 measured levels in insulators, which are less surely assigned, HSE06 gave a value for 7, and was 0.54 eV off on average (8% of the insulator's calculated gap), mostly too low. That missed our marks, but beat predicting no change between like cases. Against 36 measured valence offsets at insulators, HSE06 was 0.73 eV off on average (36% of their size), mostly too low. That missed our marks, but beat predicting no change between like cases. HSE06's isotropic hyperfine couplings were a median of 22% from 9 measured ones. That missed our marks, but beat predicting no change between like cases. A 4×4 k-mesh moved r²SCAN's formation energies of seven defects by up to 0.03 eV (about 1%) in a stack on Si that is 12 Å wide, and a Si vacancy's by 0.18 eV (about 5%) in one of 11 Å. The search for forms had one round unless the method says two, and it can miss a lower one, above all in a glass. After one round, a harder search put some charge over 0.1 eV lower in r²SCAN in 18 of 70 random defects, by 0.55 eV on average (19% of those formation energies) and up to 1.3. After two, a third round did so in 8 of 50 others, by 0.47 eV on average (23% of those formation energies) and up to 1.0. A state with fewer than two unpaired electrons had our DFT code's light search for lower electronic states, and its standard one lowered none of 180 such states. In 139 defects, VASP's r²SCAN levels on the same structures differed by 0.02 eV on average (0.8% of the first layer's HSE06 gap).", "notes": ["None of the other charges that were tried gave HSE06 a deep level in that range. This cell can't show a shallow level.", "In HSE06 the valence band of amorphous Al₂O₃ reaches into the gap of amorphous InGa₃Zn₂O₈, to 0.22 eV, so a level or a Fermi level under that lies in that band."], "conventions": "Edges, levels and orbitals count from each functional's own valence edge of amorphous InGa₃Zn₂O₈, where that layer comes nearest to the defect. A formation energy has the Fermi level there, and exchanges atoms with grey Sn and α-Ga. A solid element has its r²SCAN structure, a dense k-mesh, and no spin unless it's Cr, Mn, Fe, Co or Ni. A hybrid's energy for a metal is a doubtful zero, as the program often warned there of an unstable state, and its search lowered Co and Ni by 0.1 to 0.3 eV an atom. Atoms keep their numbers in the clean stack. The near atoms' places count from the defect's centre, with z across the layers. Each is at its periodic image nearest that, so a bond may cross the cell's edge. An IAO charge is an atom's charge in our DFT code's intrinsic atomic orbitals.", "the_site_in_the_clean_stack_in_HSE06": {"atoms": [{"atom": "Ga29", "bonds_angstrom": ["O 1.827", "O 1.851", "O 1.872", "O 1.895"], "bond_angles_degrees": [88.7, 99.9, 101.9, 102.2, 120.7, 137.5], "iao_charge": 1.08}]}, "band_edges_eV": {"HSE06": {"amorphous InGa₃Zn₂O₈": {"valence": 0.0, "conduction": 2.86}, "amorphous Al₂O₃": {"valence": 0.22, "conduction": 5.66}}, "HISS": {"amorphous InGa₃Zn₂O₈": {"valence": 0.0, "conduction": 3.81}, "amorphous Al₂O₃": {"valence": 0.17, "conduction": 6.68}}, "TASK": {"amorphous InGa₃Zn₂O₈": {"valence": 0.0, "conduction": 2.71}, "amorphous Al₂O₃": {"valence": 0.12, "conduction": 6.24}}, "r²SCAN": {"amorphous InGa₃Zn₂O₈": {"valence": 0.0, "conduction": 1.71}, "amorphous Al₂O₃": {"valence": 0.16, "conduction": 4.53}}}, "lowest held charges as the Fermi level rises through the gap of amorphous InGa₃Zn₂O₈": {"HSE06": ["+1"], "HISS": ["+1"], "TASK": ["+1"], "r²SCAN": ["+1"]}, "charge_states": [{"charge": "+1", "formation_energy_eV": {"HSE06": -1.1, "HISS": -1.57, "r²SCAN": -0.36}, "in_HSE06": {"net_spin_moment_mu_B": 0, "atoms": [{"atom": "Sn271", "bonds_angstrom": {"O110": 1.981, "O263": 2.014, "O64": 2.032, "O245": 2.035, "O261": 2.167, "O104": 2.177}, "iao_charge": 1.74}], "new_bonds_angstrom": {"O64–Sn271": 2.03, "O104–Sn271": 2.18, "O110–Sn271": 1.98, "O245–Sn271": 2.03, "O261–Sn271": 2.17, "O263–Sn271": 2.01}, "largest_move_of_a_host_atom_angstrom": {"within 5 Å": 0.33, "beyond": 0.12}, "included_correction_for_periodic_images_eV": 0.08, "near_atoms_angstrom": {"Sn271": [0.0, 0.0, 0.0], "O110": [0.64, -1.81, -0.47], "O263": [-1.88, -0.33, -0.65], "O64": [0.16, 1.42, -1.45], "O245": [-0.38, 1.63, 1.15], "O261": [2.07, 0.41, 0.48], "O104": [-0.82, -0.88, 1.81], "Ga10": [-2.64, -0.94, 1.02], "Zn43": [-0.16, 0.67, 3.0], "In21": [2.66, -1.31, -1.0], "Ga24": [-1.85, -1.92, -1.67], "In36": [1.58, 2.59, 0.9], "Ga13": [-2.1, 2.25, 0.81], "In38": [-0.32, -3.03, 1.15], "O203": [2.06, -0.13, -2.62], "Ga37": [1.81, 1.73, -2.39], "O132": [-2.27, -2.68, 0.24]}}, "change of HSE06's formation energy in a cell of twice the area, eV": -0.02}], "charges_tried_and_not_held": {"HSE06": {"0": "an electron lay in the stack's own empty states, wholly or in part"}, "r²SCAN": {"0": "an electron lay in the stack's own empty states, wholly or in part"}}, "agreement_of_the_functionals": {"formation_energies_of_one_sign": "1 of 1"}, "run_times": ["r²SCAN relaxation in our DFT code, 7 runs (270 atoms): 85 to 278 s each on 16 vCPUs (AMD EPYC, Intel Xeon).", "search of the defect's forms with the learned potential PET-MAD, 2 runs (270 atoms): 246 to 351 s each on 16 vCPUs (AMD EPYC, Intel Xeon).", "r²SCAN single point with a search for lower states in our DFT code, 2 runs (270 atoms): 137 to 327 s each on 16 vCPUs (AMD EPYC).", "r²SCAN rough single points on the proposed forms in our DFT code, 3 runs (270 atoms): 25 to 397 s each on 16 vCPUs (AMD EPYC, Intel Xeon).", "relaxations with a learned potential, and not DFT, 2 runs (270 atoms): 7 to 11 s each on one shared H100.", "HSE06 relaxation in our DFT code, 4 runs (270 to 540 atoms): 17 to 38 s each on one H200.", "HSE06 single point with a search for lower states in our DFT code (270 atoms): 588 s on 32 vCPUs (AMD EPYC).", "HSE06 single point with a search for lower states in our DFT code (270 atoms): 39 s on one H200.", "HISS single point with a search for lower states in our DFT code (270 atoms): 66 s on one H200.", "HISS single point with a search for lower states in our DFT code (270 atoms): 559 s on 32 vCPUs (AMD EPYC).", "TASK single point with a search for lower states in our DFT code, 2 runs (270 atoms): 145 to 286 s each on 16 vCPUs (AMD EPYC, Intel Xeon).", "HSE06 relaxation in our DFT code (540 atoms): 46 s on one H100."]}